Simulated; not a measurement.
{"formula": "RhSn4", "space_group": "P3_121", "property": "vacancy", "of": {"defect": "Sn vacancy", "site": ["Sn", "3b", 0.0827, 0, "5/6"], "charge": 0}, "method": {"name": "r²SCAN supercell, relaxed in a fixed cell", "program": "dft", "known_error": "In 25 pure metals the vacancy's energy was 0.3 eV from the measured one on average and up to 1.1 eV off; no alloy or metallic compound was checked, and of magnetic compounds only two oxides, whose O vacancies were 0.3 and 0.9 eV too high."}, "notes": ["It is in a supercell of 60 atoms that repeats every 11.0 Å.", "An element's sites are numbered in the order in which the structure lists them.", "The values leave out spin–orbit coupling.", "The remaining notes are on the crystal's structure and ground state.", "r²SCAN puts grey tin, the reference for Sn, about 0.1 eV per atom too far below white tin, the metal (against the real difference in Mehl et al., arXiv:2010.07168). So a metal's formation energy can be about 0.1 eV too high for each Sn atom, as our fit to measured intermetallics also finds, with a wide scatter. That changes its energy above the hull only where elemental Sn is a competing phase."], "caution": "Some of these results are doubtful; see the notes after them.", "values": {"formation_energy_with_its_atom_put_in_its_element_eV": 0.19, "the_same_with_no_atom_moved_eV": 0.94, "element_as": "grey Sn (space group Fd-3m)", "change_of_net_moment_muB": 0.0}, "structure": {"cell": {"a": 6.832, "c": 8.654}, "sites": [["Rh", "3a", 0.3114, 0, "1/3"], ["Sn", "3b", 0.0827, 0, "5/6"], ["Sn", "3b", 0.6269, 0, "5/6"], ["Sn", "6c", 0.2372, 0.4971, 0.9321]], "relaxed_in": "r²SCAN", "starting_structure": "a calculated one from the Materials Cloud three-dimensional crystals database, as copied in the data set Massive Atomic Diversity"}, "ground_state": {"method": "r²SCAN", "program": "dft", "energy_above_hull_meV_per_atom": 25, "magnetic_order": "none"}, "notes_on_the_results": {"notes": ["Of the sites that DFT relaxed, the cheapest is Sn1.", "Relaxing moves the nearest atoms: 2 Rh by 0.14 Å outwards; 7 Sn by between 0.30 Å inwards and 0.06 Å outwards.", "A learned potential (PET-OMat) gave DFT its first guesses, and found no other low minimum by pushing the atoms around this vacancy. Also relaxed: Sn3, 1.09 eV higher (its largest move is Sn's 0.30 Å); Sn2, 1.21 eV higher (its largest move is Sn's 0.45 Å). That comparison is only on the relaxation's coarser k-points.", "The crystal lies above a mixture that has elemental Sn, so Sn's chemical potential in it may be above the element's, which would raise the energy by as much."]}, "run_times": {"this_property": ["The learned potential PET-OMat, relaxations of a supercell with a vacancy (59 atoms, 3 defect positions): 36 s on 16 vCPUs (AMD EPYC).", "r²SCAN relaxation in a fixed cell, 6 runs (18 k-points): from 1.7 min to 5.7 min (both of those: 59 atoms, 6 steps) on 16 vCPUs (Intel Xeon), summing to 15 min.", "r²SCAN single point, 15 runs: from 34 s (59 atoms, 18 k-points) to 6.1 min (59 atoms, 128 k-points) on 16 vCPUs, summing to 43 min.", "r²SCAN single point (15 atoms, 72 k-points): 38 s on 4 vCPUs (Intel Xeon).", "Together these used 16 vCPU-hours.", "Its runs, timed or not, include those on the perfect crystal, but not any shared ones behind its element's energy."]}}